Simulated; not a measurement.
{"formula": "Zn4SeS3", "space_group": "P-43m", "property": "point defect", "of": {"defect": "interstitial S"}, "method": {"name": "HSE06 supercell at one k-point, with the atoms relaxed from where r²SCAN left them after a search in PBEsol, and corrected for its size, with r²SCAN's changes of energy in a larger supercell of 96 atoms", "program": "VASP 6.6.1, with our DFT code for the band gap and the permittivities, and pydefect 0.10.1 for the correction", "known_error": "This sort of defect wasn't checked systematically, but donors' levels deeper than 0.1 eV were 0.3 eV from measured ones on average, and anion vacancies' 0.5 eV; those tests had no larger supercell and no relaxation in the hybrid."}, "notes": ["Each charge's spin was chosen in PBEsol, at a k-point that splits degenerate levels, so a higher one may be the true one. Only its likeliest places were calculated, so a lower one may have been missed. Only the nearest neighbours are listed, so longer bonds may be left out.", "The remaining notes are on the crystal's structure and ground state.", "The gap in r²SCAN is typically 20 to 30% too narrow, by our tests."], "caution": "Some of these results are doubtful; see the notes after them.", "structure": {"cell": {"a": 5.459}, "sites": [["Zn", "4e", 0.2563, 0.2563, 0.2563], ["Se", "1a", 0, 0, 0], ["S", "3c", 0, 0.5, 0.5]], "relaxed_in": "r²SCAN", "starting_structure": "an ordered model of a disordered alloy, made by putting other elements into a structure from the Materials Project or the Crystallography Open Database and relaxing it with the learned potential PET-OMat"}, "values": {"host_band_gap_eV": 3.06, "stable_charges": [2, 1, 0, -2], "transition_levels": [{"charges": "+2/+1", "above_valence_band_eV": 0.13, "below_conduction_band_eV": 2.92}, {"charges": "+1/0", "above_valence_band_eV": 0.43, "below_conduction_band_eV": 2.63}, {"charges": "0/-2", "above_valence_band_eV": 2.9, "below_conduction_band_eV": 0.16}], "capture_of_a_carrier": {"charge_before": 1, "captures": "electron", "zero_phonon_line_eV": 2.63, "relaxation_energy_eV": 0.47, "mean_phonon_energy_meV": 39, "huang_rhys_factor": 12.2, "classical_barrier_to_nonradiative_capture_eV": 2.48, "emission_peak_if_radiative_eV": 2.16, "emission_width_at_300_K_eV": 0.4}}, "ground_state": {"method": "r²SCAN", "program": "our DFT code", "energy_above_hull_meV_per_atom": 8, "magnetic_order": "none"}, "notes_on_the_results": {"notes": ["Charges from +4 to −2 were calculated, in a supercell of 48 atoms whose images lie 9.5 Å apart. There, at one mean-value k-point, away from Γ, VASP relaxed 38 defect structures with PBEsol, and then, with r²SCAN, the best at each charge that the defect held. A relaxation stops, often at its first step in the second functional, once it is predicted to gain under 4 meV more in the first or 8 meV in the second, and that gain is counted. One that runs out of steps may have up to 50 meV left. The size correction (after Kumagai and Oba) uses a static permittivity of 8.8.", "VASP then relaxed the perfect cell and eight of the defect's structures in HSE06, on the same lattice. The perfect cell's atoms moved by up to 0.01 Å, which gained 0.00 eV, and the defect's structures were given the same moves beforehand. The valence-band top is the perfect cell's highest level, moved by r²SCAN's step from its k-point to the true top. The gap of 3.06 eV is HSE06's by our DFT code on r²SCAN's structure, plus the 0.03 eV by which relaxing widened it at the cell's k-point.", "With r²SCAN, VASP also relaxed the states that are stable or nearly so in a larger supercell, of 96 atoms whose images lie 13.4 Å apart, and corrected them likewise. That changed their energies by −0.02 eV at +2, −0.02 eV at +1, +0.03 eV at 0, −0.01 eV at −1 and −0.15 eV at −2. HSE06 wasn't run in that cell, and its energies at those charges are given the same changes.", "As the Fermi level rises through the gap, the defect's charge goes from +2 to +1, then 0, then −2. (+2/+1) lies 0.13 eV above the valence-band top and 2.92 eV below the conduction-band bottom. (+1/0) lies 0.43 eV above the valence-band top and 2.63 eV below the conduction-band bottom. (0/−2) lies 2.90 eV above the valence-band top and 0.16 eV below the conduction-band bottom. It takes more than one electron at once (negative U), and there the charge −1 lies 0.68 eV higher.", "Counting from the valence-band top, the study from r²SCAN's energies, in HSE06's gap of 3.03 eV on r²SCAN's structure, has (+1/0) at 0.50 eV; (0/−2) at 2.78 eV.", "At a charge of −2, it has 4 Zn at 2.25 Å. At a charge of 0, it has 1 S at 2.01 Å and 2 Zn at 2.29 Å, and one S atom has moved 1.1 Å away from it. At a charge of +1, with one unpaired electron and 72% of the atoms' spin on two S, it has 1 S at 1.95 Å and 1 Zn at 2.35 Å, and one S atom has moved 1.0 Å away from it. At a charge of +2, it has 1 S at 2.05 Å, 1 Se at 2.25 Å and 1 Zn at 2.31 Å, and one Zn atom has moved 1.1 Å away from it.", "The defect's own relaxation in HSE06 gained 0.08 eV at +4, 0.04 eV at +3, 0.03 eV at +2, 0.02 eV at +1, 0.02 eV at 0, 0.02 eV at −1 and 0.02 eV at −2.", "At a charge of +1 the defect can capture an electron from the conduction-band bottom, which frees 2.63 eV. The atoms then move, by 3.1 amu^½ Å in mass-weighted distance, and give 0.47 eV to phonons, so the emission peaks at 2.16 eV. Of that relaxation, 0.13 eV is the correction for the cell's size, mostly for the ions' polarisation beyond it. The motion and its forces are only those within the cell. By the forces that set off that motion, the phonons' mean energy is 39 meV, and so the Huang–Rhys factor is 12. That makes the band 0.32 eV wide at half its height in the cold, and 0.40 eV at 300 K. The two states' parabolas cross 2.5 eV up, which is the classical barrier to capture without light. Any error in HSE06's gap passes into these energies. Stiff modes rule the phonons' mean energy, so the Huang–Rhys factor is a lower bound. In our one test, HSE06 put the emission of C in GaN 0.6 eV too low.", "That near the valence-band top, and at so high a charge, (+2/+1) may not lie in the gap at all, given the error of the correction for the cell's size. That near the conduction-band bottom, and at so high a charge, (0/−2) may not lie in the gap at all, given the error of the correction for the cell's size.", "HSE06 often makes so wide a gap too narrow, by a few tenths of an eV or, in the widest, by over 2 eV, so levels may lie further from one edge or both than is given, and one just inside the true gap may be missed."]}, "run_times": {"this_property": ["Our DFT code, r²SCAN single point (8 atoms, 54 k-points): 4 s on 4 vCPUs (AMD EPYC).", "Our DFT code, HSE06 single point with band energies (8 atoms, 54 k-points, bands at 1 k-point): 17 s on 16 vCPUs (AMD EPYC).", "Our DFT code, r²SCAN single point with band energies (8 atoms, 108 k-points, bands at 4 k-points): 7 s on 4 vCPUs (AMD EPYC).", "Our DFT code, r²SCAN DFPT Γ-point phonons, permittivity and Born charges with their ground state (8 atoms, 5×5×5 k-mesh, 5×5×5 k-mesh for the density and further k-points of its own for the field's response): 19 s on 16 vCPUs (AMD EPYC).", "pydefect, finite-size charge corrections, 53 runs: 2 to 4 s each on 4 vCPUs, summing to 2.1 min.", "Its runs, timed or not, include those on the perfect crystal, and the semilocal search for the defect's structures."]}}